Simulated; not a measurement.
{"formula": "NiPa2O6", "space_group": "Pnnm", "property": "effective masses", "method": {"name": "r²SCAN+U without spin–orbit coupling or phonons, as the bare bands' conductivity masses, averaged over each edge's carriers at 300 K", "program": "The DFT code and BoltzTraP2 26.3.1"}, "notes": ["A carrier's mass is the harmonic mean over directions.", "The distance to the next band is the least at one k-point, among the states within 0.1 eV of the edge.", "The moments are held in their order, which a real crystal may have lost at 300 K. Another order, even of nearly the same energy, can halve or double a heavy mass.", "Values are capped at 50 mₑ. A heavier mass is only rough, and the interpolation's noise can make it far too light.", "These masses can depend strongly on the U, and with the same U two codes differed by a quarter in one of our tests. Real carriers in such a crystal may hop as small polarons, which are left out.", "In reality an actinide's 5f bands are much changed by spin–orbit coupling and by correlation, which are left out, so the figures for any edge that is made of them are only a rough guide.", "The remaining notes are on the crystal's structure and ground state.", "Few compounds of Pa have been made, so a missing competing phase is likelier than usual.", "In our tests on oxides of divalent Mn or Ni, the gap in r²SCAN with a U was mostly too narrow, by up to 1.8 eV.", "With spin–orbit coupling a gap in r²SCAN+U is usually too narrow, so it needn't be nearer the real one than the gap without.", "r²SCAN+U can choose the wrong magnetic order, or give one to a crystal that really has none."], "caution": "Some of these results are doubtful; see the notes after them.", "structure": {"cell": {"a": 5.391, "b": 5.474, "c": 9.049}, "sites": [["Ni", "2a", 0, 0, 0], ["Pa", "4f", 0, 0.5, 0.1941], ["O", "4g", 0.1763, 0.3347, 0], ["O", "8h", 0.2172, 0.8402, 0.1675]], "relaxed_in": "r²SCAN+U (U = 2.4 eV on Ni)", "starting_structure": "a calculated one from the Alexandria database"}, "values": {"electron_mass_mₑ": 41, "electron_masses_by_direction_mₑ": {"along c": 34, "along a": 40, "along b": "over 50"}, "electron_density_of_states_mass_mₑ": 24, "effective_density_of_conduction_states_at_300_K_per_cm3": 2.9e+21, "distance_to_the_next_conduction_band_of_its_spin_eV": 0.0, "hole_mass_mₑ": 11, "hole_masses_by_direction_mₑ": {"along b": 6.4, "along c": 10, "along a": "over 50"}, "hole_density_of_states_mass_mₑ": 13, "effective_density_of_valence_states_at_300_K_per_cm3": 1.2e+21, "distance_to_the_next_valence_band_of_its_spin_eV": 0.0}, "ground_state": {"method": "r²SCAN+U", "program": "dft", "energy_above_hull_meV_per_atom": 84, "magnetic_order": "antiferromagnetic"}, "notes_on_the_results": {"notes": ["Electrons: 34.2 mₑ along c, 40.1 along a and 54 along b, with a harmonic mean of 41.2. Their density-of-states mass, with all bands and valleys, is 23.8 mₑ. Two bands of one spin meet at the edge, to within 5 meV.", "Holes: 6.40 mₑ along b, 10.2 along c and 110 along a, with a harmonic mean of 11.4. Their density-of-states mass, with all bands and valleys, is 13.1 mₑ. At the edge's own wavevector, the next band of its spin lies 0.04 eV lower. Among the states within 0.1 eV of the edge, that vertical distance falls to zero.", "The magnetic cell is twice as large as the crystal's primitive cell. That folds the bands, so the next band can be the same one, brought from another wavevector.", "The remaining notes are on the crystal's structure and ground state.", "The ground state's band edges weren't searched for again with spin–orbit coupling, so its gap with that may be too wide."], "on_the_method": {"known_error": "We have no test on magnets or on bands as narrow as its electrons' and holes', whose masses depend strongly on the functional and the U, and whose real carriers often hop as small polarons."}}, "run_times": {"this_property": ["r²SCAN+U single point with band energies, 8 runs (36 atoms, 72 k-points, spin-polarised): from 2.3 min (bands at 2 k-points) to 15 min (bands at 160 k-points) on 16 vCPUs, summing to 74 min.", "BoltzTraP2, band interpolation and Boltzmann transport (36 atoms, 56 bands, 316 irreducible k-points): 10 s on 4 vCPUs (AMD EPYC).", "Together these used 20 vCPU-hours."]}}